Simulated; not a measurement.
{"formula": "MnO2", "space_group": "P4_2/mnm", "property": "dielectric response", "method": {"name": "r²SCAN+U (U = 1.7 eV on Mn) finite displacements for the vibrations and the Born charges, by forces and Berry phases, and HSE06 perturbation theory for the electronic permittivity, at 0 K, in its magnetic order", "program": "dft", "known_error": "In our tests of this method on magnetic insulators in which HSE06 gave a value, most of them with a U, the electronic permittivity was typically 5% from the measured one (12 crystals, whose mean errors reached 10%), and the static one typically 7% (15, many measured at room temperature, whose mean errors reached 21%)."}, "notes": ["Perturbation theory here doesn't take r²SCAN with spin, so the electronic permittivity is HSE06's, on the same structure.", "The indices and the reflectance, at normal incidence, hold well below the gap and above the vibrations, and the polarisability is by Clausius and Mossotti's relation. A single permittivity is a mean over directions, and the single index and the reflectance follow from the mean electronic permittivity. The principal indices are listed lowest first, and the birefringence is their spread.", "Tensors have x along a and y in the plane of a and b, and a Born tensor is that of the atom at its site's listed position, with a row for each direction of the field.", "The listed frequencies are harmonic, at Γ and transverse, with each degenerate set given once. Stability away from Γ wasn't calculated.", "The remaining notes are on the crystal's structure and ground state.", "In our tests on oxides, the gap in r²SCAN with a U missed measured ones by 0.5 eV on average, and was about as often too wide as too narrow.", "r²SCAN+U can choose the wrong magnetic order, or give one to a crystal that really has none."], "caution": "Some of these results are doubtful; see the notes after them.", "structure": {"cell": {"a": 4.387, "c": 2.88}, "sites": [["Mn", "2a", 0, 0, 0], ["O", "4f", 0.3052, 0.3052, 0]], "relaxed_in": "r²SCAN+U (U = 1.7 eV on Mn)", "starting_structure": "a measured one from the Crystallography Open Database"}, "values": {"static_permittivity": 21.9, "electronic_permittivity": 8.5, "ionic_permittivity": 13.4, "refractive_index": 2.92, "principal_refractive_indices": [2.846, 2.846, 3.05], "birefringence": 0.204, "reflectance_below_the_gap": 0.239, "electronic_polarisability_Å3_per_formula_unit": 4.73, "static_permittivity_tensor": [[22.6, 0, 0], [0, 22.6, 0], [0, 0, 20.4]], "electronic_permittivity_tensor": [[8.1, 0, 0], [0, 8.1, 0], [0, 0, 9.3]], "born_charges_e": [{"site": "Mn", "mean": 5.42, "tensor": [[5.24, 1.38, 0], [1.38, 5.24, 0], [0, 0, 5.78]]}, {"site": "O", "mean": -2.71, "tensor": [[-2.62, -1.69, 0], [-1.69, -2.62, 0], [0, 0, -2.89]]}], "infrared_active_frequencies_cm-1": [346, 382, 513, 614], "permittivity_that_each_adds": [3.39, 3.05, 3.71, 3.24], "other_optical_frequencies_cm-1": [124, 239, 427, 548, 574, 705, 800], "highest_polar_longitudinal_frequency_cm-1": 832}, "measured": ["Measured on MnO2 (lambda, delithiated spinel, Fd-3m): highest zone-centre phonon 640 cm⁻¹ (powder, ex situ Raman mapping).", "Measured: refractive index 2.4 (pyrolusite, at 589 nm).", "Measured: static permittivity 12.8 (pyrolusite, at 1 MHz).", "Measured: static permittivity 12.8 (pyrolusite)."], "ground_state": {"method": "r²SCAN+U", "program": "dft", "energy_above_hull_meV_per_atom": 0, "magnetic_order": "antiferromagnetic"}, "notes_on_the_results": {"notes": ["Of the 13.4 that the ions add to the mean permittivity, 3.71 comes from the vibration at 513 cm⁻¹ (kinetic energy 63% O and 37% Mn), 3.39 from that at 346 cm⁻¹ (76% O and 24% Mn) and 3.24 from that at 614 cm⁻¹ (74% O and 26% Mn). The polar vibrations' mean frequency, weighted by what each adds and taken over inverse squares, is 431 cm⁻¹.", "The lowest optical vibration's kinetic energy is 100% O, and the highest one's 100% O.", "Where the gap without exact exchange is narrow or closed, as it is here, HSE06's electronic permittivity can be far off.", "Whether it has a gap depends on its magnetic state, since it is a metal in at least one other that was tried.", "The structure's symmetry forbids piezoelectricity.", "For comparison, the crystal was relaxed again and calculated wholly in PBEsol, with a U of 3.9 eV on Mn. Its volume there is 0.1% larger. That gives a mean electronic permittivity of 11.51 and a static one of 24.0, with the lowest vibration at 98 cm⁻¹. That relaxation, and any run in PBEsol with phonons or Berry phases, count in this record's times, but not in its values."]}, "run_times": {"this_property": ["r²SCAN+U finite-difference Γ-point phonons with their ground state (6 atoms, 648 k-points, spin-polarised): 2.0 min on 16 vCPUs (AMD EPYC).", "r²SCAN+U single point with Berry-phase polarisation, 4 runs (6 atoms, 1,053 k-points, spin-polarised): 42 to 62 s each on 4 vCPUs (AMD EPYC), summing to 3.8 min.", "r²SCAN+U single point with Berry-phase polarisation, 2 runs (6 atoms, 1,053 k-points, spin-polarised): 30 to 48 s each on 16 vCPUs (AMD EPYC).", "HSE06 single point (6 atoms, 144 k-points, spin-polarised): 13 s on 16 vCPUs (Intel Xeon).", "HSE06 DFPT permittivity and Born charges with their ground state (6 atoms, 144 k-points, 640-point k-mesh for the field's response in a reduced basis, 36-point k-mesh for the exact exchange in that response, spin-polarised): 7.5 min on 16 vCPUs (AMD EPYC).", "PBEsol+U single point, 14 runs (6 atoms, spin-polarised): from 4 s (90 k-points, light settings) to 12 s (720 k-points) on 4 vCPUs (AMD EPYC), summing to 93 s.", "PBEsol+U search for the lowest filling of the orbitals, 2 runs (6 atoms, 54 k-points, spin-polarised, light settings): 2 to 3 s each on 4 vCPUs (AMD EPYC).", "PBEsol+U relaxation (6 atoms, 320 k-points, spin-polarised, 5 steps): 12 s on 4 vCPUs (AMD EPYC).", "PBEsol+U single point with band energies, 3 runs (6 atoms, 648 k-points, spin-polarised): from 7 s (bands at 4 k-points) to 16 s (bands at 347 k-points) on 4 vCPUs (AMD EPYC), summing to 33 s.", "PBEsol+U DFPT Γ-point phonons, permittivity and Born charges with their ground state (6 atoms, 648 k-points, 2,592-point k-mesh for the field's response in a reduced basis, spin-polarised): 2.9 min on 16 vCPUs (AMD EPYC).", "Together these used 4.1 vCPU-hours."]}}